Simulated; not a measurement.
{"title": "On bare β-Ga₂O₃(010), Al(CH₃)₃ converts the oxide: one Ga atom leaves with CH₃ ligands, and the rest of the reagent stays", "sort": "conversion", "process": "A model of a step in thermal atomic layer etching. Materials and reagents are varied systematically, so this pair needn't be a known or workable etch.", "surface": "bare β-Ga₂O₃(010). The reacting atom is one of the top Ga atoms, chosen for its low coordination. It starts with 3 O as neighbours.", "notation": "Each energy is that of its equation's right side less the left, so it's negative where energy is released. What isn't in square brackets is a gas.", "series": [{"series": "On oxides, Al(CH₃)₃ converts the oxide: a metal atom leaves with CH₃ ligands, and the rest of the reagent stays", "what_changes": "the surface", "here": "bare β-Ga₂O₃(010)"}, {"series": "On bare β-Ga₂O₃(010), a reagent converts the oxide: one Ga atom leaves with CH₃ ligands, and the rest of the reagent stays", "what_changes": "the reagent", "here": "Al(CH₃)₃"}, {"series": "On bare β-Ga₂O₃(010), M(CH₃)₃ converts the oxide: one Ga atom leaves with CH₃ ligands, and the rest of the reagent stays", "what_changes": "the central atom M", "here": "Al"}], "method": {"slab": "The slab was cut from the bulk crystal, with 6 planes, of which the lowest 2 are held. Its back is bare and relaxed. For this record DFT relaxed all but the 40 held atoms of the slab's 120 (Ga₄₈O₇₂), in a periodic cell of 11.59 by 12.21 Å at 104° (1.37 nm²) that is 27.5 Å high.", "dft": "Plane-wave PAW DFT in our DFT code, with a cutoff of 570 eV (around which the plane waves fade out), the Γ point alone, Gaussian smearing of 0.02 eV and a dipole correction. Each gas is one molecule in a box, at the same cutoff. Structures were converged on r²SCAN+rVV10's own forces, to 0.03 eV/Å unless a doubt says otherwise, by our optimiser, in which a learned potential only chooses the next point. Each energy is then a single point with a search for lower electronic states, magnetic ones included. The values in HSE06-D3(BJ), rev-vdW-DF2, RPBE and ωB97M-V are such single points on r²SCAN+rVV10's structures, and not those methods' own minima or saddles. RPBE has no dispersion term, so can put a state that dispersion binds, as it does a large adsorbed molecule, far too high.", "search": "Each changed surface was searched with the potential PET-MAD-S 1.6, learned from r²SCAN without spin, with D3(BJ) added, in 480 relaxations from random starts, short hot dynamics, ligands placed anew and hops of anions. Only forms in which every ligand is whole and bonded to some metal atom or the new centre, and no other metal atom has moved by over 1.6 Å, were counted. Those counts include a deeper search, from new starts and with more moves of anions, for the surface with 1 Al in place of its Ga atom. Molecules' shapes and spins were searched with the learned potential OrbMol-v2. DFT relaxed the lowest one or few of each, and its own lowest is given. A lower form may exist."}, "known_errors": ["This sort of step hasn't been checked against measurements on surfaces.", "A search with twice the effort and another seed led DFT to a form of one of the changed surfaces over 0.1 eV lower in 11 of 46 repeated cases (by up to 1.33 eV). Those repeats were made without any deeper search. On halides, slabs with 1.5 to 2.1 times the atoms changed 12 cases' energies by 0.076 eV on average (2.1% of their mean size), and by at most 0.22. VASP, on the same structures and where it found the same total moments, changed 26 cases' energies by 0.035 eV on average (1.3% of their mean size), and by at most 0.18. A finer k-mesh changed 24 cases' energies by 0.007 eV on average (0.2% of their mean size), and by at most 0.08.", "With two or more ligands on the atom, one search alone can miss a far lower form. ", "Molecules and crystals passed our check of the changes between like cases, against measured or tabulated enthalpies, which include the vibrations that these energies lack. r²SCAN+rVV10's mean errors, with their shares of the enthalpies' mean size, were 0.17 eV (5%) for 19 sublimations of halides, 0.10 eV (9%) for 13 gaseous dimers and adducts, 0.31 eV (33%) for 9 gas reactions that each exchange two to four F for Cl (half of it from InF₃ alone) and 0.33 eV (35%) for 4 reactions that form gaseous acetylacetonates. In the first two groups its values mostly lie above the enthalpies. On r²SCAN+rVV10's structures the four shares were 4, 8, 50 and 52% in HSE06-D3(BJ); 11, 10, 39 and 46% in rev-vdW-DF2; 43, 42, 41 and 53% in RPBE; 4, 5, 35 and 24% in ωB97M-V.", "Energies are electronic ones, extrapolated to no smearing, with no zero-point, thermal or entropy terms and no spin–orbit coupling. They hold for this slab and coverage, and the slab's size wasn't varied for this case.", "These are differences between minima. No barrier was calculated, nor any decomposition of the ligands, and each gas is the one written molecule, though some would condense or form larger ones.", "A conversion counts from the free reagent and the bare surface, so it includes the binding of all that stays. The merely adsorbed reagent may lie far lower, so a negative value doesn't show that the oxide is etched."], "values": [{"quantity": "energy of the conversion", "definition": "[the starting surface] + Al(CH₃)₃ → [the surface with 1 Al in place of its Ga atom] + Ga(CH₃)₃", "eV": {"r²SCAN+rVV10": -2.27, "HSE06-D3(BJ)": -2.4, "rev-vdW-DF2": -2.21, "RPBE": -2.39, "ωB97M-V": -2.29}, "agreement": "The 4 methods with dispersion agree on the sign, and span 0.19 eV, or 8% of r²SCAN+rVV10's value. RPBE, without dispersion, has the same sign as r²SCAN+rVV10."}], "notes": ["In the converted surface, 1 of the surface's own O has changed site. That state's energy includes this, on which the methods can differ much."], "states": {"about": "All of these are r²SCAN+rVV10's, unless a key names another method. An atom's number is its place in the cell, and a bonded neighbour is any atom within about 1.3 times the sum of the covalent radii. A slab's gap and edges are those of the whole thin slab at its k-points, surface states and underside included, so they aren't the material's own. Where a molecule has no bound empty level, its LUMO is a state of its box. The dipole is the whole cell's, and is positive where its positive end is on top. Numbers differ from state to state. Positions are those of the reacting atom, its ligands and their bonded neighbours, or of the atoms around a vacancy, with the vacuum along +z.", "each": [{"state": "the starting surface", "formula": "Ga₄₈O₇₂", "bonded_neighbours_Å": {"Ga104": "O111 1.73, O116 1.79, O98 1.83"}, "bonds_that_tie_it_to_the_surface_Å": {"Ga104": [1.73, 1.79, 1.83]}, "bader_charges_e": {"Ga104": 1.85}, "gap_eV": {"r²SCAN+rVV10": 1.92, "HSE06-D3(BJ)": 3.11}, "band_edges_from_the_vacuum_eV": {"r²SCAN+rVV10": {"highest_filled": -6.41, "lowest_empty": -4.48}, "HSE06-D3(BJ)": {"highest_filled": -7.19, "lowest_empty": -4.08}}, "dipole_e_Å": 0.0, "positions_Å": "O98 4.44 11.78 12.22; Ga104 4.29 10.41 13.43; O111 2.68 9.92 13.80; O116 5.84 9.57 13.76"}, {"state": "Al(CH₃)₃", "formula": "AlC₃H₉", "bonded_neighbours_Å": {"Al1": "C2 1.95, C10 1.95, C6 1.95"}, "bader_charges_e": {"Al1": 2.35, "C10": -0.75}}, {"state": "the surface with 1 Al in place of its Ga atom", "formula": "AlGa₄₇O₇₂", "other_starts_relaxed_by_dft_lie_higher_by_eV": [0.0, 0.19, 0.46, 0.46], "bonded_neighbours_Å": {"Al120": "O115 1.70, O98 1.77, O100 1.78, O76 1.90, Ga86 3.14"}, "bonds_that_tie_it_to_the_surface_Å": {"Al120": [1.7, 1.77, 1.78, 1.9]}, "bader_charges_e": {"Al120": 2.56}, "gap_eV": {"r²SCAN+rVV10": 1.97, "HSE06-D3(BJ)": 3.14}, "band_edges_from_the_vacuum_eV": {"r²SCAN+rVV10": {"highest_filled": -7.09, "lowest_empty": -5.12}, "HSE06-D3(BJ)": {"highest_filled": -7.91, "lowest_empty": -4.78}}, "dipole_e_Å": -0.58, "positions_Å": "O76 5.83 9.89 10.80; Ga86 8.70 9.31 12.48; O98 4.47 11.72 12.21; O100 7.15 11.95 12.29; O115 6.01 9.59 13.79; Al120 5.89 10.71 12.51"}, {"state": "Ga(CH₃)₃", "formula": "GaC₃H₉", "bonded_neighbours_Å": {"Ga1": "C2 1.96, C10 1.96, C6 1.96"}, "bader_charges_e": {"Ga1": 1.31, "C2": -0.41, "C6": -0.41, "C10": -0.41}, "homo_lumo_gap_eV": {"r²SCAN+rVV10": 5.42, "HSE06-D3(BJ)": 6.16}, "positions_Å": "Ga1 8.74 8.61 8.42; C2 7.16 9.17 7.39; H3 6.91 10.22 7.52; H4 7.32 8.97 6.33; H5 6.30 8.57 7.69; C6 9.43 6.78 8.24; H7 9.49 6.30 9.21; H8 8.82 6.16 7.58; H9 10.44 6.81 7.84; C10 9.66 9.84 9.65; H11 10.71 9.93 9.37; H12 9.22 10.83 9.66; H13 9.63 9.44 10.66"}]}, "run_times": ["r²SCAN+rVV10 relaxation in our DFT code, with the learned potential PET-MAD choosing the steps, 6 runs (120 atoms): 43 to 130 s each on 16 vCPUs (AMD EPYC, Intel Xeon).", "r²SCAN+rVV10 single point in our DFT code, with a search for lower electronic states, 6 runs (120 atoms): 58 to 184 s each on 16 vCPUs (AMD EPYC, Intel Xeon).", "search for low forms with the learned potential PET-MAD and D3(BJ), 4 runs (120 to 122 atoms): 1,911 to 3,178 s each on 16 vCPUs (AMD EPYC, Intel Xeon).", "search for low forms with the learned potential PET-MAD and D3(BJ) (120 atoms): 2,287 s on 32 vCPUs (AMD EPYC).", "rev-vdW-DF2 single point in our DFT code, with a search for lower electronic states, 2 runs (120 atoms): 42 to 182 s each on 16 vCPUs (AMD EPYC, Intel Xeon).", "RPBE single point in our DFT code, with a search for lower electronic states, 2 runs (120 atoms): 30 to 75 s each on 16 vCPUs (AMD EPYC).", "HSE06-D3(BJ) single point in our DFT code, with a search for lower electronic states (120 atoms): 12 s on one H200.", "ωB97M-V single point in our DFT code, with a search for lower electronic states (120 atoms): 27 s on one H200.", "search for a molecule's low forms with the learned potential OrbMol-v2, 2 runs (13 atoms): 18 to 24 s each on 8 vCPUs (AMD EPYC).", "r²SCAN+rVV10 relaxation of a molecule in our DFT code, with the learned potential OrbMol-v2 choosing the steps, 2 runs (13 atoms): 18 to 20 s each on 16 vCPUs (AMD EPYC).", "r²SCAN+rVV10 single point of a molecule in our DFT code, with a search for lower electronic states, 2 runs (13 atoms): 48 to 50 s each on 8 vCPUs (AMD EPYC).", "rev-vdW-DF2 single point of a molecule in our DFT code, with a search for lower electronic states, 2 runs (13 atoms): 28 to 33 s each on 8 vCPUs (AMD EPYC).", "RPBE single point of a molecule in our DFT code, with a search for lower electronic states, 2 runs (13 atoms): 14 to 19 s each on 8 vCPUs (AMD EPYC).", "HSE06-D3(BJ) single point of a molecule in our DFT code, with a search for lower electronic states (13 atoms): 41 s on 8 vCPUs (AMD EPYC).", "a run of our DFT code that needed more memory (13 atoms): 31 s on 8 vCPUs (AMD EPYC).", "ωB97M-V single point of a molecule in our DFT code, with a search for lower electronic states, 2 runs (13 atoms): 19 s each on one H200.", "HSE06-D3(BJ) single point in our DFT code, with a search for lower electronic states (120 atoms): 1,153 s on 16 vCPUs (Intel Xeon).", "ωB97M-V single point in our DFT code, with a search for lower electronic states (120 atoms): 1,467 s on 16 vCPUs (Intel Xeon).", "HSE06-D3(BJ) single point of a molecule in our DFT code, with a search for lower electronic states (13 atoms): 14 s on one H200."]}